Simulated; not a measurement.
{"formula": "BaNiF5", "space_group": "P2_12_12_1", "property": "effective masses", "method": {"name": "r²SCAN+U without spin–orbit coupling or phonons, as the bare bands' conductivity masses, averaged over each edge's carriers at 300 K", "program": "The DFT code and BoltzTraP2 26.3.1"}, "notes": ["A carrier's mass is the harmonic mean over directions.", "The distance to the next band is the least at one k-point, among the states within 0.1 eV of the edge.", "A density-of-states mass is that of one band with both spins which would hold as many carriers.", "The moments are held in their order, which a real crystal may have lost at 300 K. Another order, even of nearly the same energy, can halve or double a heavy mass.", "Values are capped at 50 mₑ. A heavier mass is only rough, and the interpolation's noise can make it far too light.", "These masses can depend strongly on the U, and with the same U two codes differed by a quarter in one of our tests. Real carriers in such a crystal may hop as small polarons, which are left out.", "Coordinates of k are in the reciprocal axes of the conventional cell.", "The remaining notes are on the crystal's structure and ground state.", "In our tests on five chlorides and bromides, the gap in r²SCAN with a U was up to 1.5 eV too narrow. We have tested no fluoride, whose gap may be several eV too narrow.", "r²SCAN+U can choose the wrong magnetic order, or give one to a crystal that really has none."], "caution": "Some of these results are doubtful; see the notes after them.", "values": {"electron_mass_mₑ": 27, "electron_masses_by_direction_mₑ": {"along c": 16, "along b": 32, "along a": "over 50"}, "electron_density_of_states_mass_mₑ": 12, "effective_density_of_conduction_states_at_300_K_per_cm3": 1e+21, "conduction_bottom_at": "near k = (0.26, 0, 0)", "distance_to_the_next_conduction_band_of_its_spin_eV": 0.0, "distance_to_the_conduction_bottom_of_the_other_spin_eV": 1.52, "hole_mass_mₑ": 4.9, "hole_masses_by_direction_mₑ": {"along c": 4.3, "along b": 4.7, "along a": 6.2}, "hole_density_of_states_mass_mₑ": 3.0, "effective_density_of_valence_states_at_300_K_per_cm3": 1.3e+20, "valence_top_at": "Γ", "distance_to_the_next_valence_band_of_its_spin_eV": 0.0, "distance_to_the_valence_top_of_the_other_spin_eV": 0.9}, "structure": {"cell": {"a": 4.801, "b": 5.72, "c": 13.809}, "sites": [["Ba", "4a", 0.2295, 0.1433, 0.1599], ["Ni", "4a", 0.1562, 0.1313, 0.4166], ["F", "4a", 0.0055, 0.8983, 0.4859], ["F", "4a", 0.0451, 0.8737, -0.0009], ["F", "4a", 0.1402, 0.6343, 0.1645], ["F", "4a", 0.1892, 0.1038, 0.8269], ["F", "4a", 0.208, 0.6298, 0.844]], "relaxed_in": "r²SCAN+U (U = 2.4 eV on Ni)", "starting_structure": "a guess, made by putting other elements into another crystal's structure, and relaxing or resizing it with learned potentials"}, "ground_state": {"method": "r²SCAN+U", "program": "dft", "energy_above_hull_meV_per_atom": 0, "magnetic_order": "ferromagnetic"}, "notes_on_the_results": {"notes": ["Electrons, whose edge lies at a point near k = (0.26, 0, 0): 15.9 mₑ along c, 32.4 along b and 59 along a, with a harmonic mean of 27.1. Their density-of-states mass, that of one band with both spins which would hold as many carriers as all their valleys do, is 12.0 mₑ. At the edge's own wavevector, the next band of its spin lies 0.09 eV higher. Among the states within 0.1 eV of the edge, that vertical distance falls to zero. The other spin's edge lies about 1.52 eV higher.", "The gap of these bands, 1.35 eV, is well under HSE06's, 3.19, but HSE06 can overstate the gaps of such compounds, so either may be the nearer.", "A check of the slopes at some points suggests that the interpolation makes the electrons about 13% too heavy."], "on_the_method": {"known_error": "We have no test on magnets or on bands as narrow as its electrons' and holes', whose masses depend strongly on the functional and the U, and whose real carriers often hop as small polarons."}}, "run_times": {"this_property": ["r²SCAN+U single point with band energies, 7 runs (28 atoms, 120 k-points, spin-polarised): from 46 s (bands at 40 k-points) to 3.3 min (bands at 160 k-points) on 16 vCPUs (AMD EPYC), summing to 16 min.", "BoltzTraP2, band interpolation and Boltzmann transport (28 atoms, 8 bands, 170 irreducible k-points): 4 s on 4 vCPUs (Intel Xeon).", "Together these used 4.4 vCPU-hours."]}}